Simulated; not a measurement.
{"formula": "CaMnF5", "space_group": "C2/c", "property": "band gap and magnetic moments under pressure", "method": {"name": "r²SCAN+U (U = 1.7 eV on Mn), from cells of slightly less and more volume with the shape and atoms relaxed, at 0 K", "program": "dft", "known_error": "In our tests of r²SCAN on nine mostly stiff crystals without moments, the gap's dE/d ln V was on average 1.0 eV from the measured one and its dE/dP 7 meV per GPa, though a soft crystal's error per GPa can be many times that, and those tests say nothing of a magnet's slopes."}, "notes": ["The remaining notes are on the crystal's structure and ground state.", "In our tests on five chlorides and bromides, the gap in r²SCAN with a U was up to 1.5 eV too narrow. We have tested no fluoride, whose gap may be several eV too narrow.", "r²SCAN+U can choose the wrong magnetic order, or give one to a crystal that really has none."], "caution": "Some of these results are doubtful; see the notes after them.", "structure": {"cell": {"a": 9.008, "b": 6.377, "c": 7.875, "beta": 116.19}, "sites": [["Ca", "4e", 0, 0.4552, 0.25], ["Mn", "4a", 0, 0, 0], ["F", "4e", 0, 0.0947, 0.25], ["F", "8f", 0.0106, 0.2971, 0.9681], ["F", "8f", 0.2253, 0.0166, 0.6168]], "relaxed_in": "r²SCAN+U (U = 1.7 eV on Mn)", "starting_structure": "a calculated one from the Materials Project"}, "values": {"gap_slope_with_pressure_meV_per_GPa": -11.9, "gap_slope_with_log_volume_eV": 0.89, "least_direct_gap_slope_with_log_volume_eV": 0.32, "log_moment_slope_with_log_volume": 0.12, "hydrostatic_bulk_modulus_GPa": 75.2}, "ground_state": {"method": "r²SCAN+U", "program": "dft", "energy_above_hull_meV_per_atom": 0, "band_gap_eV": 2.05, "magnetic_order": "antiferromagnetic"}, "notes_on_the_results": {"notes": ["With 2% less and more volume (steps of 0.02 in ln V), and the shape and atoms relaxed, in the same magnetic order, the pressure changes by +1.57 and −1.44 GPa, which is a bulk modulus of 75.2 GPa. Each 1% of volume changes a by 0.28%, b by 0.26% and c by 0.44%, and the angles too.", "The r²SCAN+U gap changes by −16 meV when squeezed and by +20 meV when stretched, so dE/d ln V is 0.89 eV and dE/dP is −11.9 meV per GPa.", "The least direct gap changes by −5 meV when squeezed and by +8 meV when stretched, so its dE/d ln V is 0.32 eV and its dE/dP is −4.3 meV per GPa.", "The integral of the spin density's size, which is 0.58 μB per atom, changes by −0.23% when squeezed and by +0.24% when stretched, so d ln m/d ln V is 0.12.", "A slope of under 1 eV in the volume is within the method's error, so even its sign is unsure."]}, "run_times": {"this_property": ["r²SCAN+U relaxation in a fixed cell, 7 runs (14 atoms, 192 k-points, spin-polarised): from 28 s (2 steps) to 47 s (5 steps) on 16 vCPUs (AMD EPYC), summing to 4.5 min.", "r²SCAN+U single point with band energies, 3 runs (14 atoms, 192 k-points, bands at 78 k-points, spin-polarised): 22 to 28 s each on 16 vCPUs (AMD EPYC), summing to 74 s.", "Together these used 91 vCPU-minutes."]}}